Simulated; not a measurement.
{"formula": "Dy2ReO5", "space_group": "I4/m", "property": "band gap", "method": {"name": "HSE06, without phonons or spin–orbit coupling, but for the values that name the coupling", "program": "our DFT code", "known_error": "In our tests on six semiconductors with 4f electrons in the core, HSE06's gap was narrower than the measured one, mostly an edge of absorption, by 0.35 eV on average and by up to 0.6."}, "notes": ["HSE06's band edges were sought on its k-mesh, at points where the ground state's bands lie at or near their edges, and where its own levels pointed to a narrower gap. So a place that symmetry doesn't fix is usually taken from those bands, and is only rough.", "Real 4f levels can lie within the gap, and absorb light below it.", "Coordinates of k are in the reciprocal axes of the conventional cell.", "The remaining notes are on the crystal's structure and ground state.", "Dy is calculated as trivalent, with its 4f electrons held in the core, so their moment and levels are left out. Its PAW file is pslibrary's, regenerated with an added f projector that was set by agreement with VASP.", "The ground state's values with spin–orbit coupling are our DFT code's without it, plus the changes that VASP finds in r²SCAN, since our DFT code can't add it with our PAW files that hold 4f electrons in the core."], "caution": "The crystal's structure or ground state is in some doubt; see the notes after the results.", "structure": {"cell": {"a": 8.558, "c": 5.688}, "sites": [["Dy", "8h", 0.1024, 0.3219, 0], ["Re", "4e", 0, 0, 0.3057], ["O", "4d", 0, 0.5, 0.25], ["O", "16i", 0.0988, 0.8045, 0.2395]], "relaxed_in": "r²SCAN", "starting_structure": "a guess, made by putting other elements into another crystal's structure, and relaxing or resizing it with learned potentials"}, "values": {"band_gap_eV": 1.99, "gap_type": "indirect, but nearly direct", "valence_top_at": "near k = (0.49, 0.49, 0.44)", "conduction_bottom_at": "zone-boundary point k = (0.5, 0.5, 0.5)", "least_direct_gap_eV": 2.01, "least_direct_gap_at": "zone-boundary point k = (0.5, 0.5, 0.5)", "band_gap_with_spin_orbit_eV": 1.83, "least_direct_gap_with_spin_orbit_eV": 1.88}, "ground_state": {"method": "r²SCAN", "program": "our DFT code", "energy_above_hull_meV_per_atom": 10, "band_gap_eV": 1.32, "band_gap_with_spin_orbit_eV": 1.16, "magnetic_order_without_4f_moments": "none"}, "notes_on_the_results": {"notes": ["At their nearest, the two edges' k-points lie 0.07 Å⁻¹ apart.", "The gap with spin–orbit coupling is HSE06's, less the 0.16 eV that the coupling takes from the gap in VASP's r²SCAN on this structure. That is only an estimate, and may be too wide, since VASP's band edges weren't searched for. The least direct gap with it is estimated in the same way. The coupling can't be added in our DFT code, since our PAW files with 4f electrons in the core are only scalar-relativistic.", "The remaining notes are on the crystal's structure and ground state.", "Another structure of this formula, one built by analogy in space group P4/n, lies 10 meV per atom below the crystal.", "The ground state's band edges weren't searched for again with spin–orbit coupling, so its gap with that may be too wide."]}, "run_times": {"this_property": ["Our DFT code, HSE06 single point with band energies (16 atoms, 5×5×5 k-mesh, bands at 7 k-points): 4.4 min on 16 vCPUs (AMD EPYC)."]}}